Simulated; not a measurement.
{"material": "amorphous SiO₂/largely crystalline HfO₂ with an oxide layer of 50% Gd and 50% Zr", "family": "dipole layers between amorphous silica and largely crystalline hafnia", "design": {"dopant": "Gd", "codopant": "Zr", "share": 50}, "added_cations_1e14_per_cm2": {"Gd": 3.63, "Zr": 3.63}, "method": "Learned potentials made this structure. NEP89 quenched the two films, and PET-MAD relaxed them, and then, with every mass set to 25 u, melted the middle of the stack at 5000 K, held it at 3200 K for 4.5 ps, cooled it to 1400 K in 9 ps and then to 100 K, and relaxed it. r²SCAN in VASP at 420 eV (PAW, Γ point, dipole correction) then relaxed it for up to 12 steps, towards 0.12 eV/Å. Atoms tagged 0 stayed where the potentials put them, and those tagged 2 moved as one body. A threshold shift is the vacuum step of a blank, which is the same stack with a layer of HfO₂, less this stack's. The learned potential is poor for open 4f shells, so it melted Y in place of Gd, and only the DFT relaxation tells the two apart. There Gd is trivalent, with its 4f electrons held in the core, so their levels are left out of the gap. Our DFT code has no PAW file of Eu, Gd or Yb with 4f in the core, so VASP calculated these cells. The undoped ones are our DFT code's.", "check_against_measurements": "This method missed its check: for six elements, differences between mean shifts were 0.32 V off, where 0.25 was allowed and predicting no change gives 0.44. That supports a large change's direction, and not its size. The other quantities are unchecked. Measured with Gd alone, in other stacks: about −0.35 V from a cap of unknown dose, though +0.11 V without the gate's silicon overlayer (Caraveo-Frescas et al., Applied Physics Letters, 2012). No measured shift was compared for Zr.", "limits": "There is no silicon channel, gate metal or fixed charge, and the layer was put at the interface by hand. The potentials have no explicit long-range electrostatics. PET-MAD's energies favour large dipoles more than r²SCAN's do, so it probably exaggerates differences between layers. The slab's free faces can set its gap. The melt's height is fixed by an assumed volume for each oxide, which the added thickness mostly repeats.", "note": "This is one small glass. Its step scatters from glass to glass by 0.6 to 1.2 V, depending on the layer, so only the mean of many is a prediction. A state's shares are of its weight inside VASP's PAW spheres, and another division would give other shares.", "zero_of_the_shifts": "The blank only adds HfO₂ to HfO₂, which should shift nothing, yet its vacuum step lies 0.26 ± 0.05 V from that of the stack with no layer, for an unknown cause. So the zero of these shifts is unsure by about that much, and those from the blank were mostly more negative than the measured ones. This layer's mean shift is negative from the blank and positive from the stack with no layer, so the calculation doesn't show which way it moves a threshold.", "threshold_shift_of_all_cells_V": {"mean": -0.202, "standard_error": 0.063, "cells": 128, "mean_from_the_stack_with_no_layer": 0.063}, "r2SCAN": {"vacuum_step_hafnia_less_silica_eV": -0.475, "slab_gap_eV": 3.791, "highest_filled_state_shares": {"Si": 0.0, "O": 0.91, "Hf": 0.08, "Zr": 0.0, "Gd": 0.0}, "lowest_empty_state_shares": {"Si": 0.39, "O": 0.6, "Hf": 0.0, "Zr": 0.01, "Gd": 0.01}, "threshold_shift_V": -1.005, "largest_force_left_eV_per_angstrom": 0.094, "dopants": {"Gd": {"effective_coordination_number": 5.96, "oxygen_bond_angstrom": 2.319, "share_of_its_oxygens_on_Si": 0.5, "share_of_its_oxygens_on_Hf": 0.45}, "Zr": {"effective_coordination_number": 5.01, "oxygen_bond_angstrom": 2.086, "share_of_its_oxygens_on_Si": 0.44, "share_of_its_oxygens_on_Hf": 0.39}}, "Si_O_Si_bridges": 42, "oxygens_on_one_Si": 12, "O_O_bonds": 0}, "structure_from_the_learned_potentials": {"cell_angstrom": [10.5, 10.5, 29.0], "elements": "Si O Si O O O O O O Si O O Si O O O Si O O O Si O O O Si O O O O O Si O Si Si Si Si Si Si O O O O O Si Si O O O Si O O Si O Si Si O O Si O Si O O O O Si O O O O O Si O O Hf O O O O O O O O Hf Hf O Hf O O Hf O O O O O O O O O Hf Hf Hf Hf Hf Hf Hf O Hf O O O O O Hf Hf Hf Hf O O O Hf O O O Hf O O O Hf O O O O O Hf Hf O O O O Hf O Hf O O Zr O O Gd Zr O Zr O O O Zr O O O O O O Gd O Gd Gd O", "tags": "0010100110000100011111110000010100001110001101101101011001100100011011102112212211121121212121122212121112211112112122112222112222121221121212211111111111111111111111", "positions_angstrom": [[4.132, 8.754, 5.775], [2.688, 8.373, 5.073], [0.216, 10.225, 13.377], [7.721, 10.191, 6.136], [5.765, 8.668, 10.163], [3.812, 10.216, 6.383], [1.936, 1.716, 5.893], [4.16, 2.558, 10.134], [2.767, 5.073, 11.989], [5.612, 3.394, 6.487], [0.353, 2.418, 7.983], [10.269, 0.332, 6.489], [8.254, 7.881, 8.31], [9.563, 2.446, 10.164], [8.756, 3.938, 7.745], [3.432, 5.638, 8.193], [9.342, 2.672, 8.576], [1.661, 1.619, 10.461], [8.661, 6.269, 15.507], [3.756, 10.465, 10.292], [3.77, 4.997, 13.3], [4.974, 9.358, 17.783], [3.205, 3.787, 14.247], [1.516, 6.144, 9.846], [0.407, 1.832, 6.445], [3.043, 1.366, 8.163], [9.001, 9.326, 8.293], [4.945, 4.82, 6.063], [0.233, 7.231, 5.394], [10.181, 4.157, 14.273], [9.237, 6.753, 5.833], [3.345, 7.948, 9.706], [8.638, 3.799, 6.118], [2.546, 6.866, 8.818], [3.883, 5.871, 6.638], [1.753, 7.31, 5.92], [1.526, 6.015, 11.477], [6.671, 5.057, 12.284], [3.871, 6.479, 14.036], [9.83, 2.774, 5.618], [2.514, 5.866, 5.743], [5.71, 3.415, 8.091], [8.196, 4.329, 12.424], [9.799, 4.23, 12.712], [7.04, 8.724, 5.917], [6.468, 3.926, 10.656], [10.038, 0.702, 14.493], [8.46, 1.379, 8.099], [5.443, 3.359, 9.664], [0.179, 2.817, 12.344], [4.424, 7.41, 6.663], [6.936, 7.797, 10.922], [5.634, 8.903, 5.113], [7.056, 6.033, 15.32], [0.174, 1.717, 11.138], [9.16, 6.843, 7.456], [8.917, 5.226, 5.405], [3.1, 1.327, 9.77], [8.073, 7.433, 9.813], [3.354, 1.25, 6.594], [6.888, 8.104, 7.438], [4.168, 8.764, 12.256], [7.098, 3.296, 5.822], [4.581, 2.198, 6.083], [8.854, 0.055, 7.249], [4.116, 9.128, 15.013], [5.242, 4.414, 12.83], [1.863, 7.658, 7.54], [7.395, 8.585, 12.21], [6.346, 6.322, 11.302], [4.241, 8.938, 10.635], [8.114, 7.74, 5.17], [9.141, 1.61, 23.873], [7.017, 1.83, 18.182], [8.024, 5.15, 20.324], [6.332, 1.608, 23.923], [9.142, 5.112, 23.87], [7.926, 8.655, 20.268], [1.402, 3.359, 22.111], [3.897, 8.608, 23.874], [5.331, 8.56, 20.123], [0.617, 2.727, 16.418], [4.158, 0.076, 16.428], [10.436, 10.357, 23.499], [8.243, 3.715, 18.291], [4.26, 3.145, 19.81], [3.892, 1.615, 23.869], [8.256, 1.886, 16.544], [7.769, 1.609, 22.4], [7.744, 10.249, 18.165], [3.933, 6.858, 21.914], [0.081, 5.385, 11.895], [9.148, 8.61, 23.873], [5.686, 3.443, 18.233], [5.348, 6.749, 18.197], [3.889, 5.112, 23.874], [6.331, 5.108, 23.924], [3.927, 3.366, 21.914], [6.681, 5.184, 18.681], [5.186, 6.859, 23.5], [6.606, 8.476, 18.615], [2.521, 5.11, 22.398], [9.476, 3.621, 19.876], [9.365, 7.023, 19.838], [3.987, 6.882, 19.836], [6.652, 3.359, 22.11], [10.439, 6.859, 23.495], [0.695, 3.225, 19.016], [10.494, 0.665, 18.447], [8.302, 1.722, 20.059], [2.003, 7.669, 15.519], [9.178, 3.358, 21.916], [1.764, 5.069, 18.303], [1.57, 1.741, 17.912], [7.769, 5.109, 22.399], [3.956, 10.224, 19.753], [9.181, 10.358, 21.916], [1.082, 5.11, 23.921], [10.43, 8.622, 19.678], [9.298, 10.254, 19.69], [1.082, 1.608, 23.927], [6.338, 8.61, 23.925], [6.655, 10.358, 22.108], [5.181, 3.359, 23.497], [7.936, 6.877, 18.356], [2.864, 0.124, 18.034], [6.657, 6.86, 22.113], [5.189, 10.357, 23.498], [1.405, 10.36, 22.111], [3.932, 10.356, 21.917], [0.051, 5.464, 19.59], [9.182, 6.86, 21.913], [5.381, 1.336, 19.574], [2.524, 8.61, 22.4], [2.518, 1.61, 22.4], [2.85, 1.572, 20.261], [2.739, 5.119, 20.187], [1.408, 6.861, 22.106], [0.369, 5.684, 16.898], [10.432, 3.358, 23.5], [6.028, 7.225, 15.77], [7.774, 8.609, 22.401], [1.088, 8.608, 23.923], [2.826, 8.608, 20.329], [10.436, 7.362, 15.694], [2.727, 6.923, 18.222], [3.066, 3.296, 18.153], [1.412, 2.418, 14.464], [2.523, 8.469, 13.656], [7.247, 9.775, 15.024], [8.7, 10.498, 15.977], [9.747, 8.846, 16.635], [2.927, 1.629, 15.937], [6.855, 6.06, 13.701], [3.878, 7.042, 16.388], [5.591, 1.405, 16.64], [1.731, 7.44, 12.167], [6.71, 4.698, 16.18], [0.113, 8.667, 13.857], [1.841, 10.496, 13.499], [3.393, 5.209, 16.558], [4.463, 3.366, 16.218], [5.274, 5.056, 20.099], [6.009, 8.417, 13.824], [9.31, 4.017, 16.276], [10.299, 0.295, 11.857]]}, "structure_after_r2SCAN": {"cell_angstrom": [10.5, 10.5, 29.0], "elements": "Si O Si O O O O O O Si O O Si O O O Si O O O Si O O O Si O O O O O Si O Si Si Si Si Si Si O O O O O Si Si O O O Si O O Si O Si Si O O Si O Si O O O O Si O O O O O Si O O Hf O O O O O O O O Hf Hf O Hf O O Hf O O O O O O O O O Hf Hf Hf Hf Hf Hf Hf O Hf O O O O O Hf Hf Hf Hf O O O Hf O O O Hf O O O Hf O O O O O Hf Hf O O O O Hf O Hf O O Zr O O Gd Zr O Zr O O O Zr O O O O O O Gd O Gd Gd O", "tags": "0010100110000100011111110000010100001110001101101101011001100100011011102112212211121121212121122212121112211112112122112222112222121221121212211111111111111111111111", "positions_angstrom": [[4.132, 8.754, 5.775], [2.688, 8.373, 5.073], [0.111, 10.34, 13.364], [7.721, 10.191, 6.136], [5.739, 8.797, 10.14], [3.812, 10.216, 6.383], [1.936, 1.716, 5.893], [4.11, 2.608, 10.122], [2.688, 5.208, 11.934], [5.612, 3.394, 6.487], [0.353, 2.418, 7.983], [10.269, 0.332, 6.489], [8.254, 7.881, 8.31], [9.507, 2.51, 10.157], [8.756, 3.938, 7.745], [3.432, 5.638, 8.193], [9.342, 2.672, 8.576], [1.606, 1.713, 10.454], [8.553, 6.464, 15.495], [3.658, 10.505, 10.267], [3.674, 5.173, 13.257], [4.856, 9.589, 17.746], [3.088, 3.995, 14.216], [1.454, 6.202, 9.804], [0.407, 1.832, 6.445], [3.043, 1.366, 8.163], [9.001, 9.326, 8.293], [4.945, 4.82, 6.063], [0.233, 7.231, 5.394], [10.089, 4.323, 14.221], [9.237, 6.753, 5.833], [3.361, 7.945, 9.695], [8.638, 3.799, 6.118], [2.546, 6.866, 8.818], [3.883, 5.871, 6.638], [1.753, 7.31, 5.92], [1.432, 6.135, 11.437], [6.576, 5.203, 12.272], [3.758, 6.66, 13.965], [9.83, 2.774, 5.618], [2.514, 5.866, 5.743], [5.71, 3.415, 8.091], [8.097, 4.462, 12.387], [9.701, 4.367, 12.665], [7.04, 8.724, 5.917], [6.35, 4.08, 10.644], [9.921, 0.83, 14.458], [8.46, 1.379, 8.099], [5.379, 3.431, 9.655], [0.089, 2.952, 12.307], [4.424, 7.41, 6.663], [6.896, 7.901, 10.901], [5.634, 8.903, 5.113], [6.953, 6.216, 15.292], [0.12, 1.815, 11.14], [9.16, 6.843, 7.456], [8.917, 5.226, 5.405], [3.041, 1.386, 9.769], [8.025, 7.459, 9.811], [3.354, 1.25, 6.594], [6.888, 8.104, 7.438], [4.106, 8.871, 12.227], [7.098, 3.296, 5.822], [4.581, 2.198, 6.083], [8.854, 0.055, 7.249], [3.994, 9.3, 15.015], [5.15, 4.564, 12.831], [1.863, 7.658, 7.54], [7.391, 8.695, 12.171], [6.229, 6.465, 11.288], [4.199, 9.002, 10.607], [8.114, 7.74, 5.17], [9.031, 1.894, 23.802], [6.892, 2.087, 18.16], [7.912, 5.424, 20.267], [6.222, 1.892, 23.852], [9.032, 5.396, 23.8], [7.808, 8.92, 20.216], [1.292, 3.643, 22.04], [3.788, 8.893, 23.803], [5.218, 8.832, 20.079], [0.504, 2.844, 16.352], [4.062, 0.3, 16.389], [10.326, 10.641, 23.429], [8.097, 3.97, 18.267], [4.136, 3.41, 19.756], [3.782, 1.899, 23.798], [8.138, 2.11, 16.537], [7.66, 1.894, 22.329], [7.629, 10.495, 18.131], [3.824, 7.142, 21.843], [-0.016, 5.505, 11.829], [9.038, 8.895, 23.803], [5.568, 3.694, 18.226], [5.231, 7.014, 18.168], [3.78, 5.397, 23.804], [6.221, 5.392, 23.853], [3.817, 3.65, 21.843], [6.554, 5.441, 18.648], [5.076, 7.143, 23.429], [6.492, 8.736, 18.581], [2.411, 5.394, 22.327], [9.351, 3.902, 19.817], [9.234, 7.286, 19.783], [3.866, 7.168, 19.783], [6.542, 3.644, 22.04], [10.329, 7.143, 23.424], [0.543, 3.502, 18.905], [10.386, 0.917, 18.433], [8.186, 1.988, 20.013], [1.892, 7.829, 15.465], [9.068, 3.642, 21.846], [1.664, 5.322, 18.264], [1.459, 1.978, 17.89], [7.659, 5.394, 22.329], [3.852, 10.491, 19.704], [9.071, 10.642, 21.845], [0.973, 5.394, 23.85], [10.283, 8.881, 19.604], [9.171, 10.512, 19.652], [0.972, 1.892, 23.856], [6.229, 8.895, 23.854], [6.546, 10.642, 22.037], [5.072, 3.644, 23.427], [7.799, 7.136, 18.316], [2.778, 0.396, 17.985], [6.547, 7.145, 22.042], [5.079, 10.642, 23.427], [1.296, 10.644, 22.041], [3.822, 10.64, 21.846], [-0.079, 5.734, 19.513], [9.072, 7.145, 21.843], [5.257, 1.598, 19.549], [2.415, 8.895, 22.329], [2.408, 1.894, 22.33], [2.723, 1.85, 20.198], [2.622, 5.387, 20.13], [1.298, 7.145, 22.035], [0.296, 5.872, 16.84], [10.322, 3.642, 23.429], [5.927, 7.411, 15.73], [7.664, 8.894, 22.33], [0.979, 8.892, 23.852], [2.72, 8.889, 20.264], [10.326, 7.553, 15.66], [2.603, 7.192, 18.185], [2.943, 3.537, 18.107], [1.333, 2.558, 14.401], [2.439, 8.585, 13.613], [7.112, 10.026, 15.017], [8.586, 10.722, 15.98], [9.639, 9.057, 16.588], [2.867, 1.834, 15.869], [6.778, 6.211, 13.672], [3.776, 7.297, 16.384], [5.487, 1.622, 16.651], [1.627, 7.57, 12.108], [6.58, 4.894, 16.151], [0.001, 8.782, 13.822], [1.739, 10.614, 13.47], [3.292, 5.462, 16.553], [4.365, 3.6, 16.161], [5.151, 5.329, 20.05], [5.94, 8.628, 13.788], [9.222, 4.197, 16.258], [10.215, 0.403, 11.838]]}, "run_times": ["melt and quench of 2 cells with the learned potential PET-MAD, 64 runs (166 atoms): 2,068 to 4,930 s each on 4 vCPUs (AMD EPYC, Intel Xeon).", "r²SCAN relaxation in VASP, 128 runs (166 atoms): 1,004 to 11,550 s each on 16 vCPUs (AMD EPYC, Intel Xeon).", "HSE06 single point in VASP, 4 runs (166 atoms): 1,607 to 2,056 s each on 16 vCPUs (AMD EPYC, Intel Xeon)."]}